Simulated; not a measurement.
{"formula": "Tl5CeSe4", "space_group": "C2/m", "property": "electric field gradients and quadrupole couplings", "method": {"name": "r²SCAN+rVV10", "program": "dft", "known_error": "In our tests on 74 crystals, none a known magnet or with a U, 83 quadrupole couplings lay typically 10% from the measured ones, but small ones can be far off, and in four salts with nearly degenerate d orbitals Fe's Mössbauer splittings were mostly 1.6 to 3 times too large."}, "notes": ["The gradients are for atoms at rest. Vzz is the tensor's principal value of largest size. A site's number counts its element's sites in the structure's order.", "Spin–orbit coupling is left out, which can move the gradients at and beside Tl and Ce. In our tests it moved some heavy elements' by next to nothing, and Bi's in Bi₂Se₃ by over half.", "We haven't compared a gradient at Tl1, Tl2 and Tl3 with measurement, so the known error doesn't cover it.", "The gradients are those of the magnetic state, whose order, uneven filling of the orbitals or slight distortion can give a site a gradient or an asymmetry that the structure's symmetry forbids. Where it makes a site's atoms differ, the largest is given.", "The remaining notes are on the crystal's structure and ground state.", "r²SCAN leaves the 4f electron of trivalent Ce at the Fermi level, which can make an insulator a metal. A partly filled 4f shell has several states in r²SCAN, and a calculation can end in one that is up to 0.1 eV per atom above the lowest.", "r²SCAN+rVV10 can give a metal moments that are too large, or that the real one lacks, and can choose the wrong order."], "caution": "Some of these results are doubtful; see the notes after them.", "structure": {"cell": {"a": 18.749, "b": 4.371, "c": 8.485, "beta": 116.34}, "sites": [["Tl", "2a", 0, 0, 0], ["Tl", "4i", 0.2903, 0, 0.1838], ["Tl", "4i", 0.3514, 0, 0.719], ["Ce", "2c", 0, 0, 0.5], ["Se", "4i", 0.1642, 0, 0.5382], ["Se", "4i", 0.4556, 0, 0.2337]], "relaxed_in": "r²SCAN+rVV10", "starting_structure": "a calculated one from the Alexandria database"}, "values": {"sites": {"Tl1": {"Vzz_1e21_V_per_m2": 15.7, "asymmetry": 0.25}, "Tl2": {"Vzz_1e21_V_per_m2": -12.3, "asymmetry": 0.11}, "Tl3": {"Vzz_1e21_V_per_m2": 7.6, "asymmetry": 0.65}, "Ce": {"Vzz_1e21_V_per_m2": null}, "Se1": {"Vzz_1e21_V_per_m2": -11.7, "asymmetry": 0.25, "Vzz_axis": "towards a neighbouring Ce"}, "Se2": {"Vzz_1e21_V_per_m2": 11.5, "asymmetry": 0.03, "Vzz_axis": "along a (towards a neighbouring Tl)"}}}, "ground_state": {"method": "r²SCAN+rVV10", "program": "dft", "energy_above_hull_meV_per_atom": 16, "magnetic_order": "antiferromagnetic", "kind_of_order_is_decided_in_this_method": false}, "notes_on_the_results": {"notes": ["In 10²¹ V/m², Vzz comes out as +2.12 (asymmetry 0.41) at Ce. That isn't given as a value, since the f shell may be partly filled, and this calculation can't be relied on for which of its orbitals are filled.", "By Löwdin's projections, Se1's p orbital along the axis of Vzz holds 1.59 electrons, and the two across it 1.47 each on average; Se2's p orbital along the axis of Vzz holds 1.45 electrons, and the two across it 1.57 each on average. These counts move charge from anions to cations, so they compare only between sites with like neighbours, and to about 0.03 electron. In our tests an imbalance of under 0.2 electron followed the gradient poorly.", "At Tl1, Tl2 and Tl3, a coarser mesh of k-points may change the gradient by up to a quarter, or by 0.04 × 10²¹ V/m² where it is small.", "The remaining notes are on the crystal's structure and ground state.", "The magnetic order is undecided, since the lowest states are too close to rank with confidence.", "Spin–orbit coupling takes the ground state's density of states at the Fermi level from 0.24 to 0.43 per eV per atom."]}, "run_times": {"this_property": ["r²SCAN+rVV10 single point with electric field gradients, 2 runs (20 atoms, spin-polarised): 4.9 min (225 k-points) and 8.8 min (400 k-points) on 16 vCPUs (Intel Xeon).", "r²SCAN+rVV10 single point (20 atoms, 216 k-points, spin-polarised): 3.9 min on 16 vCPUs (Intel Xeon).", "Together these used 4.7 vCPU-hours."]}}